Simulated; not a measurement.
{"formula": "MnNi3Zn4", "space_group": "Immm", "property": "magnetic moments under pressure", "method": {"name": "r²SCAN, from cells of slightly less and more volume with the shape and atoms relaxed, at 0 K", "program": "dft", "known_error": "In our tests of r²SCAN on three strongly magnetic metals, the net moment's fall with pressure was within 12% of the measured one in two of them, but three times too small in YFe₂, and in 29 crystals whose d ln m/d ln V was 1 or more, another meta-GGA found no magnetic order in half, and typically differed by a factor of two in the rest."}, "notes": ["The remaining notes are on the crystal's structure and ground state.", "r²SCAN can give a metal moments that are too large, or that the real one lacks, and can choose the wrong order."], "values": {"log_moment_slope_with_log_volume": 0.36, "hydrostatic_bulk_modulus_GPa": 145}, "structure": {"cell": {"a": 3.361, "b": 3.774, "c": 15.436}, "sites": [["Mn", "2a", 0, 0, 0], ["Ni", "2c", 0.5, 0.5, 0], ["Ni", "4j", 0.5, 0, 0.1248], ["Zn", "4i", 0, 0, 0.2494], ["Zn", "4j", 0.5, 0, 0.3796]], "relaxed_in": "r²SCAN", "starting_structure": "a calculated one from the Alexandria database"}, "ground_state": {"method": "r²SCAN", "program": "dft", "energy_above_hull_meV_per_atom": 39, "magnetic_order": "ferromagnetic"}, "notes_on_the_results": {"notes": ["With 2% less and more volume (steps of 0.02 in ln V), and the shape and atoms relaxed, in the same magnetic order, the pressure changes by +3.04 and −2.75 GPa, which is a bulk modulus of 145 GPa. Each 1% of volume changes a by 0.22%, b by 0.38% and c by 0.40%.", "The integral of the spin density's size, which is 0.65 μB per atom, changes by −0.72% when squeezed and by +0.71% when stretched, so d ln m/d ln V is 0.36. The net moment changes by −0.025 and +0.023 μB per formula unit."]}, "run_times": {"this_property": ["r²SCAN relaxation in a fixed cell, 8 runs (8 atoms, 1,125 k-points, spin-polarised): from 12 s (1 step) to 63 s (3 steps) on 16 vCPUs, summing to 5.6 min."]}}